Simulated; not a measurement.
{"formula": "CsRbTl2Te2", "space_group": "P-3m1", "property": "refractive index and optical absorption", "method": {"name": "r²SCAN with spin–orbit coupling, by independent particles, with the shift that would give HSE06's gap without the coupling, and without excitons, local fields or phonons", "program": "dft", "known_error": "In our tests it missed 15 measured gaps of compounds of Tl, Pb or Bi by 0.4 eV on average, mostly too low, and eight refractive indices were 4% too high."}, "notes": ["Each transition is smeared by 0.1 eV, which limits how well an onset is placed.", "The remaining notes are on the crystal's structure and ground state.", "The gap in r²SCAN+rVV10 is typically 20 to 30% too narrow, by our tests.", "With spin–orbit coupling a gap in r²SCAN+rVV10 is usually too narrow, so it needn't be nearer the real one than the gap without."], "structure": {"cell": {"a": 5.851, "c": 7.861}, "sites": [["Cs", "1a", 0, 0, 0], ["Rb", "1b", 0, 0, 0.5], ["Tl", "2d", "1/3", "2/3", 0.2967], ["Te", "2d", "1/3", "2/3", 0.7202]], "relaxed_in": "r²SCAN+rVV10", "starting_structure": "a calculated one from the Alexandria database"}, "values": {"refractive_index_at_long_wavelengths": 2.87, "electronic_permittivity": 8.25, "refractive_index_at_589_nm": 3.84, "refractive_index_at_589_nm_by_polarisation": {"across c": 3.89, "along c": 3.76}, "birefringence_at_long_wavelengths": 0.181, "birefringence_at_589_nm": 0.126, "abbe_number": null, "onset_of_direct_absorption_at_1_per_μm_eV": 1.66, "onset_above_band_gap_eV": 0.24, "onset_of_direct_absorption_at_10_per_μm_eV": 2.01, "direct_absorption_at_589_nm_per_μm": 15, "efficiency_of_an_ideal_solar_cell_0.5_μm_thick_by_direct_absorption_percent": 24.0}, "ground_state": {"method": "r²SCAN+rVV10", "program": "dft", "energy_above_hull_meV_per_atom": 25, "magnetic_order": "none"}, "notes_on_the_results": {"notes": ["Every transition is moved up by 0.24 eV, which without the coupling would make the least direct gap 2.26 eV, as in HSE06. The coupling narrows r²SCAN's least direct gap by 0.61 eV, to 1.41 eV, which the shift makes 1.65 eV. It narrows r²SCAN's band gap by 0.36 eV, and the same change turns the 1.78 eV in HSE06 into 1.42 eV.", "Some polarisation reaches 1 per μm at 1.65 eV, and at 1.88 eV all of them do, a spread of 0.23 eV. By axis, it is first reached at 1.65 eV across c and 1.88 eV along c.", "Up to 9 eV, the mean ε₂, smoothed by 0.1 eV, has peaks of 14 at 3.4 eV and 3.7 at 6.2 eV.", "Light of 589 nm lies above the direct gap, so the index there is the real part of a complex one, which we haven't tested and which can change fast with the wavelength. The mean index doesn't rise from 656 nm to 486, where it is 3.67 and 3.40, so it has no Abbe number.", "Sunlight (AM1.5G) offers 32.0 mA/cm² above the band gap of 1.42 eV, of which a film 500 nm thick on a mirror, with no reflection at its front, absorbs 23.3 by direct transitions. With only the radiative loss of a perfect absorber with that gap, a film's efficiency would be 24.0%.", "Without the coupling, by the same functional and shift, absorption would reach 1 per μm at 2.26 eV, which is 0.48 eV above its band gap of 1.78 eV; the index at 589 nm would be 3.38; a film's efficiency would be 12.6%."]}, "run_times": {"this_property": ["r²SCAN single point, 2 runs (6 atoms): 5 s (48 k-points) and 9 s (240 k-points) on 4 vCPUs (Intel Xeon).", "r²SCAN single point with band energies, 5 runs (6 atoms, 48 k-points): from 7 s (bands at 19 k-points) to 11 s (bands at 40 k-points) on 4 vCPUs (Intel Xeon), summing to 43 s.", "HSE06 single point with band energies (6 atoms, 48 k-points, bands at 9 k-points): 16 s on 16 vCPUs (AMD EPYC).", "r²SCAN+SOC single point with band energies (6 atoms, 48 k-points, with a search for the band edges over many further k-points): 4 s on 16 vCPUs (AMD EPYC).", "r²SCAN+SOC single point with independent-particle optics (6 atoms, 100 k-points, 6,400-point k-mesh for the optics, 156 bands): 3.0 min on 16 vCPUs (AMD EPYC).", "r²SCAN single point with independent-particle optics (6 atoms, 100 k-points, 6,400-point k-mesh for the optics, 78 bands): 24 s on 16 vCPUs (AMD EPYC).", "r²SCAN single point with independent-particle optics (6 atoms, 100 k-points, 78 bands, k·p interpolation between the k-points): 36 s on 4 vCPUs (Intel Xeon).", "Together these used 66 vCPU-minutes."]}}